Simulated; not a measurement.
{"material": "monolayer ZrS₃ on TiC(100)", "family": "contacts to monolayer semiconductors", "design": {"channel": "ZrS3", "contact": "TiC", "face": null}, "system": "monolayer ZrS₃ on TiC(100)", "channel": "ZrS₃", "contact": "TiC", "contact_structure": "rock salt", "contact_face": "(100)", "method": "One unstrained sheet on a slab of the contact, relaxed in r²SCAN+rVV10 by our DFT code, with 0.1 eV of Gaussian smearing, from a structure that the learned potential PET-MAD had chosen and relaxed. The free sheet's HSE06 band edges, with spin–orbit shifts from r²SCAN in VASP, are placed by the electrostatic potential at the sheet's innermost atoms. The values are the cells' weighted mean.", "check_against_measurements": {"summary": "Against published spectra of 18 monolayers on clean conductors (such as those of Bruix et al.), hole barriers were 0.20 eV off (root mean square, and 0.64 at worst), and the change from one channel to another 0.13 eV off, while three monolayer transistors' electron barriers (Xing et al. and Liu et al.) were 0.16 to 0.63 eV under the calculated ones. The change from one contact to another is much less sure: in those spectra it was 0.23 eV off, no better than predicting no change (0.20), and in devices, mostly of thicker flakes that were calculated as one sheet, it was 0.34 eV off against 0.42, a gain that rests on one laboratory's series, with only 5 of 14 large calculated changes measured at half their size or more. One more measured contact gave no result, as its relaxation didn't settle. A later comparison, with one spectrum each of MoSSe, WSSe, PtTe₂, phosphorene, arsenene and PbI₂ (such as that of Sakano et al.), was worse: their hole barriers were 0.38 eV off (0.73 for phosphorene), and a change of channel 0.41 eV, against 0.73 for predicting none. Beyond those, only the dichalcogenides of Mo and W, PtSe₂, InSe and GaSe were compared. The other properties, the metallic compounds and most of the other contacts weren't.", "properties": {"electron barrier": {"bar": "missed, with an error of 0.23 eV in a change of contact in spectra, against 0.20 for predicting no change, though it met the bar in devices and, over all the spectra, for a change of channel", "least_change_taken_as_resolved": "0.45 eV"}, "hole barrier": {"bar": "missed, with an error of 0.23 eV in a change of contact in spectra, against 0.20 for predicting no change, though it met the bar in devices and, over all the spectra, for a change of channel", "least_change_taken_as_resolved": "0.45 eV"}}, "failed": {"a barrier's change between two contacts, against spectra": "an error in a change of 0.23 eV, against a bar of 0.40 and 0.20 for predicting no change, though it beat that against devices"}}, "limits": "This is an ideal, clean and static contact to an undoped sheet, unlike a metal that is evaporated straight onto one. The free sheet's edges are moved rigidly, which leaves out the contact's screening of the gap and the mixing of their states. Barriers read from transistors can be far lower. Only pure Fe, Co and Ni have spin, and no charge density wave is looked for, though a contact's free top layer can relax into one. The sheet can shift one thin slab's work function by up to about 0.3 eV.", "definitions": "The electron barrier is the sheet's conduction edge less the Fermi level, and the hole barrier the Fermi level less its valence edge. The spacing is between the two facing planes of atoms. The work of separation parts the two without letting either relax.", "free_sheet": {"structure": "ZrSe₃ type", "lattice_A": [3.635, 5.155], "ionisation_energy_eV": 6.634, "electron_affinity_eV": 4.61}, "values": {"electron_barrier_eV": 0.106, "hole_barrier_eV": 1.917, "work_function_of_slab_underside_eV": 4.633, "vacuum_level_change_on_adding_sheet_eV": 0.106, "rigid_work_of_separation_J_per_m2": 0.46, "spacing_between_outer_planes_A": 3.111}, "cells": [{"contact_thickness": "5 planes", "contact_strains": [0.0322, -0.0278], "area_A2": 56.21, "weight": 0.5, "values": {"electron_barrier_eV": 0.111, "hole_barrier_eV": 1.913, "work_function_of_slab_underside_eV": 4.653, "vacuum_level_change_on_adding_sheet_eV": 0.09, "rigid_work_of_separation_J_per_m2": 0.46, "spacing_between_outer_planes_A": 3.109}, "largest_force_eV_per_A": 0.008, "structure_from_learned_potential": {"cell_A": [[3.635, 5.155, 0.0], [-7.269, 5.155, 0.0], [0.0, 0.0, 31.577]], "symbols": ["Zr", "Zr", "S", "S", "S", "S", "S", "S", "Zr", "Zr", "S", "S", "S", "S", "S", "S", "Zr", "Zr", "S", "S", "S", "S", "S", "S", "Ti", "Ti", "Ti", "Ti", "Ti", "Ti", "C", "C", "C", "C", "C", "C", "Ti", "Ti", "Ti", "Ti", "Ti", "Ti", "C", "C", "C", "C", "C", "C", "Ti", "Ti", "Ti", "Ti", "Ti", "Ti", "C", "C", "C", "C", "C", "C", "Ti", "Ti", "Ti", "Ti", "Ti", "Ti", "C", "C", "C", "C", "C", "C", "Ti", "Ti", "Ti", "Ti", "Ti", "Ti", "C", "C", "C", "C", "C", "C"], "positions_A": [[-2.135, 9.873, 23.005], [-0.325, 12.463, 20.22], [-2.205, 11.264, 18.851], [-0.315, 10.906, 24.563], [-2.067, 13.276, 18.41], [-0.305, 13.988, 24.578], [-2.125, 12.462, 22.089], [-0.349, 15.023, 21.112], [1.504, 4.718, 23.032], [3.322, 7.299, 20.258], [1.442, 6.48, 18.41], [3.327, 5.75, 24.577], [1.57, 8.49, 18.861], [3.314, 8.838, 24.576], [1.499, 7.285, 22.089], [3.358, 9.881, 21.112], [1.508, 9.873, 23.005], [3.331, 12.442, 20.223], [1.34, 11.434, 18.542], [3.311, 10.909, 24.577], [1.664, 13.472, 18.549], [3.32, 13.991, 24.562], [1.503, 12.45, 22.055], [3.321, 15.03, 21.144], [-3.025, 6.009, 15.629], [-0.608, 4.289, 15.582], [1.823, 2.594, 15.64], [-4.849, 3.437, 15.627], [-2.427, 1.7, 15.639], [0.003, 0.004, 15.582], [-5.14, 5.588, 15.665], [-2.735, 3.867, 15.665], [-0.303, 2.151, 15.655], [-3.344, 8.165, 15.651], [-0.897, 6.447, 15.65], [1.514, 4.727, 15.647], [-3.332, 8.162, 13.506], [-0.909, 6.444, 13.506], [1.514, 4.725, 13.506], [-5.149, 5.584, 13.506], [-2.726, 3.866, 13.506], [-0.303, 2.148, 13.506], [1.817, 2.577, 13.517], [-3.029, 6.014, 13.517], [-0.606, 4.296, 13.517], [0.0, 0.0, 13.517], [-4.846, 3.436, 13.517], [-2.423, 1.718, 13.517], [0.0, 0.0, 11.344], [-4.846, 3.436, 11.344], [-2.423, 1.718, 11.344], [1.817, 2.577, 11.344], [-3.029, 6.014, 11.344], [-0.606, 4.296, 11.344], [1.514, 4.725, 11.338], [-3.332, 8.162, 11.338], [-0.909, 6.444, 11.338], [-0.303, 2.148, 11.338], [-5.149, 5.584, 11.338], [-2.726, 3.866, 11.338], [-0.303, 2.148, 9.19], [-5.149, 5.584, 9.19], [-2.726, 3.866, 9.19], [1.514, 4.725, 9.19], [-3.332, 8.162, 9.19], [-0.909, 6.444, 9.19], [-2.423, 1.718, 9.177], [0.0, 0.0, 9.177], [-4.846, 3.436, 9.177], [-0.606, 4.296, 9.177], [1.817, 2.577, 9.177], [-3.029, 6.014, 9.177], [-0.606, 4.296, 7.1], [1.817, 2.577, 7.1], [-3.029, 6.014, 7.1], [-2.423, 1.718, 7.1], [0.0, 0.0, 7.1], [-4.846, 3.436, 7.1], [-2.726, 3.866, 7.0], [-0.303, 2.148, 7.0], [-5.149, 5.584, 7.0], [-0.909, 6.444, 7.0], [1.514, 4.725, 7.0], [-3.332, 8.162, 7.0]]}, "structure_after_dft": {"cell_A": [[3.635, 5.155, 0.0], [-7.269, 5.155, 0.0], [0.0, 0.0, 31.577]], "symbols": ["Zr", "Zr", "S", "S", "S", "S", "S", "S", "Zr", "Zr", "S", "S", "S", "S", "S", "S", "Zr", "Zr", "S", "S", "S", "S", "S", "S", "Ti", "Ti", "Ti", "Ti", "Ti", "Ti", "C", "C", "C", "C", "C", "C", "Ti", "Ti", "Ti", "Ti", "Ti", "Ti", "C", "C", "C", "C", "C", "C", "Ti", "Ti", "Ti", "Ti", "Ti", "Ti", "C", "C", "C", "C", "C", "C", "Ti", "Ti", "Ti", "Ti", "Ti", "Ti", "C", "C", "C", "C", "C", "C", "Ti", "Ti", "Ti", "Ti", "Ti", "Ti", "C", "C", "C", "C", "C", "C"], "positions_A": [[-2.133, 9.871, 23.063], [-0.316, 12.456, 20.298], [-2.186, 11.327, 18.859], [-0.317, 10.906, 24.632], [-2.1, 13.38, 18.615], [-0.305, 13.991, 24.645], [-2.124, 12.456, 22.18], [-0.333, 15.022, 21.192], [1.504, 4.716, 23.084], [3.321, 7.295, 20.33], [1.474, 6.363, 18.617], [3.324, 5.752, 24.641], [1.556, 8.417, 18.861], [3.318, 8.835, 24.641], [1.496, 7.286, 22.181], [3.34, 9.876, 21.192], [1.505, 9.871, 23.064], [3.324, 12.44, 20.298], [1.411, 11.42, 18.681], [3.312, 10.906, 24.645], [1.597, 13.48, 18.686], [3.324, 13.991, 24.632], [1.503, 12.448, 22.162], [3.321, 15.026, 21.202], [-3.027, 6.01, 15.577], [-0.61, 4.292, 15.554], [1.819, 2.591, 15.579], [-4.848, 3.44, 15.576], [-2.425, 1.705, 15.578], [0.004, 0.004, 15.555], [-5.145, 5.585, 15.658], [-2.73, 3.866, 15.658], [-0.303, 2.148, 15.656], [-3.338, 8.163, 15.654], [-0.902, 6.442, 15.654], [1.514, 4.725, 15.634], [-3.332, 8.162, 13.46], [-0.909, 6.444, 13.46], [1.514, 4.725, 13.46], [-5.149, 5.584, 13.46], [-2.726, 3.866, 13.46], [-0.303, 2.148, 13.46], [1.817, 2.577, 13.488], [-3.029, 6.014, 13.488], [-0.606, 4.296, 13.488], [0.0, 0.0, 13.488], [-4.846, 3.436, 13.488], [-2.423, 1.718, 13.488], [0.0, 0.0, 11.316], [-4.846, 3.436, 11.316], [-2.423, 1.718, 11.316], [1.817, 2.577, 11.316], [-3.029, 6.014, 11.316], [-0.606, 4.296, 11.316], [1.514, 4.725, 11.313], [-3.332, 8.162, 11.313], [-0.909, 6.444, 11.313], [-0.303, 2.148, 11.313], [-5.149, 5.584, 11.313], [-2.726, 3.866, 11.313], [-0.303, 2.148, 9.172], [-5.149, 5.584, 9.172], [-2.726, 3.866, 9.172], [1.514, 4.725, 9.172], [-3.332, 8.162, 9.172], [-0.909, 6.444, 9.172], [-2.423, 1.718, 9.141], [0.0, 0.0, 9.141], [-4.846, 3.436, 9.141], [-0.606, 4.296, 9.141], [1.817, 2.577, 9.141], [-3.029, 6.014, 9.141], [-0.606, 4.296, 7.069], [1.817, 2.577, 7.069], [-3.029, 6.014, 7.069], [-2.423, 1.718, 7.069], [0.0, 0.0, 7.069], [-4.846, 3.436, 7.069], [-2.726, 3.866, 6.965], [-0.303, 2.148, 6.965], [-5.149, 5.584, 6.965], [-0.909, 6.444, 6.965], [1.514, 4.725, 6.965], [-3.332, 8.162, 6.965]]}}, {"contact_thickness": "6 planes", "contact_strains": [0.0322, -0.0278], "area_A2": 56.21, "weight": 0.5, "values": {"electron_barrier_eV": 0.102, "hole_barrier_eV": 1.922, "work_function_of_slab_underside_eV": 4.613, "vacuum_level_change_on_adding_sheet_eV": 0.122, "rigid_work_of_separation_J_per_m2": 0.461, "spacing_between_outer_planes_A": 3.113}, "largest_force_eV_per_A": 0.01, "structure_from_learned_potential": {"cell_A": [[3.635, 5.155, 0.0], [-7.269, 5.155, 0.0], [0.0, 0.0, 33.753]], "symbols": ["Zr", "Zr", "S", "S", "S", "S", "S", "S", "Zr", "Zr", "S", "S", "S", "S", "S", "S", "Zr", "Zr", "S", "S", "S", "S", "S", "S", "Ti", "Ti", "Ti", "Ti", "Ti", "Ti", "C", "C", "C", "C", "C", "C", "Ti", "Ti", "Ti", "Ti", "Ti", "Ti", "C", "C", "C", "C", "C", "C", "Ti", "Ti", "Ti", "Ti", "Ti", "Ti", "C", "C", "C", "C", "C", "C", "Ti", "Ti", "Ti", "Ti", "Ti", "Ti", "C", "C", "C", "C", "C", "C", "Ti", "Ti", "Ti", "Ti", "Ti", "Ti", "C", "C", "C", "C", "C", "C", "Ti", "Ti", "Ti", "Ti", "Ti", "Ti", "C", "C", "C", "C", "C", "C"], "positions_A": [[-7.576, 12.457, 25.178], [-5.753, 15.024, 22.397], [-7.744, 14.014, 20.718], [-5.773, 13.494, 26.751], [-7.422, 16.052, 20.723], [-5.764, 16.576, 26.736], [-7.581, 15.034, 24.228], [-5.763, 17.612, 23.318], [-3.95, 7.302, 25.178], [-2.14, 9.89, 22.394], [-4.02, 8.69, 21.026], [-2.13, 8.335, 26.735], [-3.883, 10.7, 20.583], [-2.12, 11.418, 26.752], [-3.94, 9.89, 24.263], [-2.164, 12.451, 23.286], [-3.945, 12.457, 25.206], [-2.128, 15.036, 22.432], [-4.009, 14.213, 20.585], [-2.122, 13.491, 26.75], [-3.878, 16.224, 21.032], [-2.135, 16.577, 26.75], [-3.951, 15.023, 24.263], [-2.091, 17.618, 23.286], [-3.032, 6.014, 17.799], [-0.61, 4.277, 17.81], [1.82, 2.581, 17.755], [-4.842, 3.432, 17.801], [-2.425, 1.711, 17.754], [0.006, 0.017, 17.811], [-5.161, 5.588, 17.824], [-2.714, 3.869, 17.824], [-0.303, 2.15, 17.819], [-3.323, 8.166, 17.839], [-0.917, 6.444, 17.837], [1.514, 4.728, 17.828], [-3.332, 8.162, 15.675], [-0.909, 6.444, 15.675], [1.514, 4.725, 15.675], [-5.149, 5.584, 15.675], [-2.726, 3.866, 15.675], [-0.303, 2.148, 15.675], [1.817, 2.577, 15.69], [-3.029, 6.014, 15.69], [-0.606, 4.296, 15.69], [0.0, 0.0, 15.69], [-4.846, 3.436, 15.69], [-2.423, 1.718, 15.69], [0.0, 0.0, 13.515], [-4.846, 3.436, 13.515], [-2.423, 1.718, 13.515], [1.817, 2.577, 13.515], [-3.029, 6.014, 13.515], [-0.606, 4.296, 13.515], [1.514, 4.725, 13.515], [-3.332, 8.162, 13.515], [-0.909, 6.444, 13.515], [-0.303, 2.148, 13.515], [-5.149, 5.584, 13.515], [-2.726, 3.866, 13.515], [-0.303, 2.148, 11.345], [-5.149, 5.584, 11.345], [-2.726, 3.866, 11.345], [1.514, 4.725, 11.345], [-3.332, 8.162, 11.345], [-0.909, 6.444, 11.345], [-2.423, 1.718, 11.34], [0.0, 0.0, 11.34], [-4.846, 3.436, 11.34], [-0.606, 4.296, 11.34], [1.817, 2.577, 11.34], [-3.029, 6.014, 11.34], [-0.606, 4.296, 9.192], [1.817, 2.577, 9.192], [-3.029, 6.014, 9.192], [-2.423, 1.718, 9.192], [0.0, 0.0, 9.192], [-4.846, 3.436, 9.192], [-2.726, 3.866, 9.176], [-0.303, 2.148, 9.176], [-5.149, 5.584, 9.176], [-0.909, 6.444, 9.176], [1.514, 4.725, 9.176], [-3.332, 8.162, 9.176], [-0.909, 6.444, 7.1], [1.514, 4.725, 7.1], [-3.332, 8.162, 7.1], [-2.726, 3.866, 7.1], [-0.303, 2.148, 7.1], [-5.149, 5.584, 7.1], [-3.029, 6.014, 7.0], [-0.606, 4.296, 7.0], [1.817, 2.577, 7.0], [-4.846, 3.436, 7.0], [-2.423, 1.718, 7.0], [0.0, 0.0, 7.0]]}, "structure_after_dft": {"cell_A": [[3.635, 5.155, 0.0], [-7.269, 5.155, 0.0], [0.0, 0.0, 33.753]], "symbols": ["Zr", "Zr", "S", "S", "S", "S", "S", "S", "Zr", "Zr", "S", "S", "S", "S", "S", "S", "Zr", "Zr", "S", "S", "S", "S", "S", "S", "Ti", "Ti", "Ti", "Ti", "Ti", "Ti", "C", "C", "C", "C", "C", "C", "Ti", "Ti", "Ti", "Ti", "Ti", "Ti", "C", "C", "C", "C", "C", "C", "Ti", "Ti", "Ti", "Ti", "Ti", "Ti", "C", "C", "C", "C", "C", "C", "Ti", "Ti", "Ti", "Ti", "Ti", "Ti", "C", "C", "C", "C", "C", "C", "Ti", "Ti", "Ti", "Ti", "Ti", "Ti", "C", "C", "C", "C", "C", "C", "Ti", "Ti", "Ti", "Ti", "Ti", "Ti", "C", "C", "C", "C", "C", "C"], "positions_A": [[-7.579, 12.451, 25.234], [-5.761, 15.02, 22.469], [-7.673, 14.0, 20.852], [-5.772, 13.486, 26.815], [-7.488, 16.06, 20.856], [-5.761, 16.571, 26.802], [-7.581, 15.028, 24.332], [-5.763, 17.606, 23.373], [-3.948, 7.296, 25.234], [-2.131, 9.881, 22.468], [-4.0, 8.753, 21.028], [-2.132, 8.331, 26.802], [-3.914, 10.807, 20.787], [-2.12, 11.416, 26.815], [-3.939, 9.881, 24.351], [-2.147, 12.446, 23.362], [-3.946, 12.451, 25.254], [-2.129, 15.029, 22.501], [-3.976, 14.096, 20.789], [-2.126, 13.487, 26.811], [-3.894, 16.15, 21.029], [-2.132, 16.57, 26.811], [-3.953, 15.021, 24.351], [-2.11, 17.611, 23.362], [-3.031, 6.017, 17.74], [-0.607, 4.282, 17.742], [1.821, 2.581, 17.718], [-4.844, 3.433, 17.741], [-2.427, 1.715, 17.717], [0.001, 0.013, 17.742], [-5.155, 5.586, 17.822], [-2.72, 3.865, 17.822], [-0.303, 2.148, 17.802], [-3.328, 8.162, 17.827], [-0.913, 6.443, 17.826], [1.514, 4.725, 17.824], [-3.332, 8.162, 15.622], [-0.909, 6.444, 15.622], [1.514, 4.725, 15.622], [-5.149, 5.584, 15.622], [-2.726, 3.866, 15.622], [-0.303, 2.148, 15.622], [1.817, 2.577, 15.654], [-3.029, 6.014, 15.654], [-0.606, 4.296, 15.654], [0.0, 0.0, 15.654], [-4.846, 3.436, 15.654], [-2.423, 1.718, 15.654], [0.0, 0.0, 13.478], [-4.846, 3.436, 13.478], [-2.423, 1.718, 13.478], [1.817, 2.577, 13.478], [-3.029, 6.014, 13.478], [-0.606, 4.296, 13.478], [1.514, 4.725, 13.49], [-3.332, 8.162, 13.49], [-0.909, 6.444, 13.49], [-0.303, 2.148, 13.49], [-5.149, 5.584, 13.49], [-2.726, 3.866, 13.49], [-0.303, 2.148, 11.328], [-5.149, 5.584, 11.328], [-2.726, 3.866, 11.328], [1.514, 4.725, 11.328], [-3.332, 8.162, 11.328], [-0.909, 6.444, 11.328], [-2.423, 1.718, 11.314], [0.0, 0.0, 11.314], [-4.846, 3.436, 11.314], [-0.606, 4.296, 11.314], [1.817, 2.577, 11.314], [-3.029, 6.014, 11.314], [-0.606, 4.296, 9.186], [1.817, 2.577, 9.186], [-3.029, 6.014, 9.186], [-2.423, 1.718, 9.186], [0.0, 0.0, 9.186], [-4.846, 3.436, 9.186], [-2.726, 3.866, 9.152], [-0.303, 2.148, 9.152], [-5.149, 5.584, 9.152], [-0.909, 6.444, 9.152], [1.514, 4.725, 9.152], [-3.332, 8.162, 9.152], [-0.909, 6.444, 7.082], [1.514, 4.725, 7.082], [-3.332, 8.162, 7.082], [-2.726, 3.866, 7.082], [-0.303, 2.148, 7.082], [-5.149, 5.584, 7.082], [-3.029, 6.014, 6.973], [-0.606, 4.296, 6.973], [1.817, 2.577, 6.973], [-4.846, 3.436, 6.973], [-2.423, 1.718, 6.973], [0.0, 0.0, 6.973]]}}], "notes_on_the_results": {"notes": ["in the slab's own method the sheet's conduction edge lies at −0.10 eV from the Fermi level, so with 0.1 eV of smearing electrons enter that band and hold the Fermi level there; the electron barrier uses HSE06's edge with its spin–orbit shift, which lies at +0.21 eV from that one"]}, "run_times": ["starting structure from the learned potential PET-MAD, 2 runs (84 to 96 atoms): 46 to 61 s each on 16 vCPUs (Intel Xeon).", "r²SCAN+rVV10 relaxation in our DFT code (84 atoms): 299 s on 16 vCPUs (Intel Xeon).", "r²SCAN+rVV10 single point in our DFT code, 2 runs (84 to 96 atoms): 102 to 143 s each on 60 vCPUs (AMD EPYC, Intel Xeon).", "r²SCAN+rVV10 single points on the whole and its two parts in our DFT code (84 atoms): 216 s on 16 vCPUs (Intel Xeon).", "r²SCAN+rVV10 relaxation in our DFT code (96 atoms): 183 s on 60 vCPUs (AMD EPYC).", "r²SCAN+rVV10 single points on the whole and its two parts in our DFT code (96 atoms): 97 s on 60 vCPUs (Intel Xeon)."]}